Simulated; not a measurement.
{"formula": "Mg30CrVO32", "space_group": "P4/mmm", "property": "Bader charges", "method": {"name": "r²SCAN+U (U = 1 eV on Cr and 1 eV on V), with Bader's analysis of the density", "program": "our DFT code", "known_error": "In our tests on over 100 crystals, our DFT code's and VASP's mean charges of an element differed by 0.01 e in the median, and by about 0.3 e at most, in perchlorates, where our DFT code's match a calculation with all the electrons."}, "notes": ["Sites are numbered by element in the order of the structure's list, and are given only where an element's atoms differ by 0.05 e or more.", "A Bader charge is not an oxidation state: in a salt it's usually smaller, and in an alloy it also counts how the atoms share the space.", "Our own script averages the atoms' charges, and gives any maximum of the density on a bond between two like atoms of a non-metal or metalloid to those atoms.", "The remaining notes are on the crystal's structure and ground state.", "In our tests on oxides, the gap in r²SCAN with a U missed measured ones by 0.5 eV on average, and was about as often too wide as too narrow.", "r²SCAN+U can choose the wrong magnetic order, or give one to a crystal that really has none."], "caution": "The crystal's structure or ground state is in some doubt; see the notes after the results.", "structure": {"cell": {"a": 8.408, "c": 8.485}, "sites": [["Mg", "1a", 0, 0, 0], ["Mg", "1c", 0.5, 0.5, 0], ["Mg", "2e", 0, 0.5, 0.5], ["Mg", "2f", 0, 0.5, 0], ["Mg", "4j", 0.2501, 0.2501, 0], ["Mg", "4k", 0.25, 0.25, 0.5], ["Mg", "8s", 0.2492, 0, 0.2479], ["Mg", "8t", 0.2493, 0.5, 0.2494], ["Cr", "1b", 0, 0, 0.5], ["V", "1d", 0.5, 0.5, 0.5], ["O", "2g", 0, 0, 0.2344], ["O", "2h", 0.5, 0.5, 0.246], ["O", "4i", 0, 0.5, 0.2504], ["O", "4l", 0.2528, 0, 0], ["O", "4m", 0.2496, 0, 0.5], ["O", "4n", 0.2501, 0.5, 0], ["O", "4o", 0.2452, 0.5, 0.5], ["O", "8r", 0.2501, 0.2501, 0.2506]], "relaxed_in": "r²SCAN+U (U = 1 eV on Cr and 1 eV on V)", "starting_structure": "a calculated one from the Materials Project"}, "values": {"mean_charges_e": {"Mg": 1.74, "Cr": 1.42, "V": 1.44, "O": -1.72}, "charges_of_unlike_sites_e": {"O1": -1.71, "O2": -1.7, "O3": -1.74, "O4": -1.74, "O5": -1.68, "O6": -1.74, "O7": -1.7, "O8": -1.74}, "mean_basin_volumes_Å3": {"Mg": 4.5, "Cr": 9.2, "V": 9.4, "O": 14.0}}, "ground_state": {"method": "r²SCAN+U", "program": "our DFT code", "energy_above_hull_meV_per_atom": 22, "magnetic_order": "ferrimagnetic", "kind_of_order_is_decided_in_this_method": false}, "notes_on_the_results": {"notes": ["The remaining notes are on the crystal's structure and ground state.", "The lowest calculated mixture of competing phases rests on the fitted energy of Cr, with which that metal's compounds are usually off by 0.1 eV for each of its atoms, and seldom by over 0.3. Alloys and other metal-rich compounds of Cr are left out in r²SCAN+U, and one of them might lower the mixture.", "The magnetic order is undecided, since the lowest states are too close to rank with confidence."]}, "run_times": {"this_property": ["Our DFT code, r²SCAN+U single point with Bader charges (64 atoms, 150 k-points, spin-polarised): 2.4 min on 16 vCPUs (Intel Xeon)."]}}